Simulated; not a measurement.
{"formula": "Tl2ZnNp3O12", "space_group": "P-1", "property": "electric field gradients and quadrupole couplings", "method": {"name": "r²SCAN+U (U = 1 eV on Np)", "program": "dft", "known_error": "In our tests on 74 crystals, none a known magnet or with a U, 83 quadrupole couplings lay typically 10% from the measured ones, but small ones can be far off, and in four salts with nearly degenerate d orbitals Fe's Mössbauer splittings were mostly 1.6 to 3 times too large."}, "notes": ["The gradients are for atoms at rest. Vzz is the tensor's principal value of largest size. A coupling is the size of eQVzz/h, for the isotope's tabulated quadrupole moment Q (Stone, IAEA, INDC(NDS)-0833, 2021). A site's number counts its element's sites in the structure's order.", "Spin–orbit coupling is left out, which can move the gradients at and beside Tl and Np. In our tests it moved some heavy elements' by next to nothing, and Bi's in Bi₂Se₃ by over half.", "We haven't compared a gradient at Tl with measurement, so the known error doesn't cover it.", "The gradients are those of the magnetic state, whose order, uneven filling of the orbitals or slight distortion can give a site a gradient or an asymmetry that the structure's symmetry forbids. Where it makes a site's atoms differ, the largest is given. An NQR line leaves out the hyperfine field of that order, which would split it.", "The remaining notes are on the crystal's structure and ground state.", "The ground state's moments on neptunium are the spins alone, without the orbital moments that spin–orbit coupling brings. The real moments on neptunium, and their order, may be quite different, or they may vanish.", "With spin–orbit coupling a gap in r²SCAN+U is usually too narrow, so it needn't be nearer the real one than the gap without.", "r²SCAN+U can choose the wrong magnetic order, or give one to a crystal that really has none.", "With a U, an order of the f orbitals can distort a crystal far more than it really does."], "caution": "Some of these results are doubtful; see the notes after them.", "values": {"sites": {"Tl": {"Vzz_1e21_V_per_m2": 5.2, "asymmetry": 0.55}, "Zn": {"Vzz_1e21_V_per_m2": -3.06, "asymmetry": 0.58, "Vzz_axis": "towards a neighbouring O", "isotope": "67Zn", "quadrupole_coupling_size_MHz": 9.04, "highest_NQR_line_MHz": 2.57}, "Np1": {"Vzz_1e21_V_per_m2": null}, "Np2": {"Vzz_1e21_V_per_m2": null}, "Np3": {"Vzz_1e21_V_per_m2": null}, "O1": {"Vzz_1e21_V_per_m2": 5.28, "asymmetry": 0.43, "isotope": "17O", "quadrupole_coupling_size_MHz": 3.27, "highest_NQR_line_MHz": 0.948}, "O2": {"Vzz_1e21_V_per_m2": 5.33, "asymmetry": 0.44, "isotope": "17O", "quadrupole_coupling_size_MHz": 3.3, "highest_NQR_line_MHz": 0.955}, "O3": {"Vzz_1e21_V_per_m2": 4.39, "asymmetry": 0.76, "isotope": "17O", "quadrupole_coupling_size_MHz": 2.72, "highest_NQR_line_MHz": 0.748}, "O4": {"Vzz_1e21_V_per_m2": 4.43, "asymmetry": 0.81, "isotope": "17O", "quadrupole_coupling_size_MHz": 2.74, "highest_NQR_line_MHz": 0.747}, "O5": {"Vzz_1e21_V_per_m2": 4.93, "asymmetry": 0.77, "isotope": "17O", "quadrupole_coupling_size_MHz": 3.05, "highest_NQR_line_MHz": 0.839}, "O6": {"Vzz_1e21_V_per_m2": 3.38, "asymmetry": 0.99, "isotope": "17O", "quadrupole_coupling_size_MHz": 2.1, "highest_NQR_line_MHz": 0.555}}}, "structure": {"cell": {"a": 7.383, "b": 7.407, "c": 7.484, "alpha": 64.69, "beta": 64.68, "gamma": 64.88}, "sites": [["Tl", "2i", 0.4879, 0.6661, 0.7044], ["Zn", "1a", 0, 0, 0], ["Np", "1b", 0, 0, 0.5], ["Np", "1c", 0, 0.5, 0], ["Np", "1d", 0.5, 0, 0], ["O", "2i", 0.0576, 0.0592, 0.6828], ["O", "2i", 0.0692, 0.6828, 0.0534], ["O", "2i", 0.074, 0.6631, 0.705], ["O", "2i", 0.2981, 0.9372, 0.3424], ["O", "2i", 0.3109, 0.9472, 0.9315], ["O", "2i", 0.336, 0.3104, 0.9445]], "relaxed_in": "r²SCAN+U (U = 1 eV on Np)", "starting_structure": "a calculated one from the Alexandria database"}, "ground_state": {"method": "r²SCAN+U", "program": "dft", "energy_above_hull_meV_per_atom": 99, "magnetic_order": "ferromagnetic", "kind_of_order_is_decided_in_this_method": false}, "notes_on_the_results": {"notes": ["In 10²¹ V/m², Vzz comes out as +61.7 (asymmetry 0.63) at Np1, +60.2 (asymmetry 0.65) at Np2 and −31.8 (asymmetry 0.75) at Np3. That isn't given as a value, since the f shell may be partly filled, and this calculation can't be relied on for which of its orbitals are filled.", "Where the asymmetry is near 1, Vzz's sign and axis say little.", "The remaining notes are on the crystal's structure and ground state.", "The crystal's relaxation moved far from the starting structure.", "The crystal's relaxation began in space group R-3m with 18 atoms in the primitive cell, and didn't keep that symmetry.", "The magnetic order is undecided, since the lowest states are too close to rank with confidence. The spins lie 7.4 Å or more apart and hardly couple, so they would be paramagnetic at all but the lowest temperatures.", "The electrons with a U may settle in several states, and this is the lowest that a search found in this cell."]}, "run_times": {"this_property": ["r²SCAN+U single point with electric field gradients (18 atoms, 144 k-points, spin-polarised): 2.4 min on 16 vCPUs (Intel Xeon)."]}}